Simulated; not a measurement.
{"formula": "PdAu2Al2", "space_group": "Cmc2_1", "property": "optical response and colour of a metal", "method": {"name": "r²SCAN", "program": "dft", "known_error": "In our tests on 21 metals, its reflectance near 633 nm missed the measured one by 4 percentage points in the median, but by 19 to 28 in copper, TiN and AuAl₂, and in an earlier test by 38 in VN."}, "notes": ["The spectrum is that of independent particles, without local fields or spin–orbit coupling. The free electrons' damping isn't calculated, but taken as 0.1 eV. The transitions between bands are smeared by 0.1 eV, and their lifetimes, which would smooth peaks and dips, are left out.", "A reflectance is a flat surface's at normal incidence, and the colour is that of its mirror reflection in daylight. They and ε are means over polarisations. The film is free-standing and has that mean ε, and the sunlight is AM1.5G. The sphere is far smaller than the wavelength, and a value for a range is a mean over photon energy.", "r²SCAN puts the filled d bands of Au too high, so any transitions from them begin too low, in a true metal by some tenths of an eV.", "The lowest plasmon is taken as the first energy at which ε₁ rises through zero with an ε₂ under 2, or under 5 if that zero is sharp. The strongest peak of energy loss can lie far higher. Over 8 eV ε₁ often grazes zero, so the plasmon can be many eV wide, and another zero could have counted. Its energy hasn't been tested against measurement."], "values": {"unscreened_plasma_energy_of_free_electrons_eV": 5.84, "least_unscreened_plasma_energy_over_polarisations_eV": 4.5, "polarisation_of_plasmon_and_onset": "along a", "lowest_plasmon_eV": 15.37, "interband_onset_eV": null, "reflectance_percent": {"450 nm": 57, "550 nm": 57, "633 nm": 57, "650 nm": 59}, "permittivity_at_633_nm": {"ε1": -4.4, "ε2": 17}, "interband_ε2": {"0.5 eV": 90, "0.75 eV": 43, "1 eV": 28, "1.25 eV": 22, "1.5 eV": 19, "2 eV": 17, "3 eV": 11, "5 eV": 5.3}, "plasmonic_quality_−ε1/ε2_at_633_nm": 0.25, "colour_CIELAB": {"L*": 80, "a*": 0, "b*": 0, "C*": 0}, "sunlight_absorbed_by_an_opaque_piece_percent": 34, "daylight_through_a_10_nm_film_percent": 25, "width_of_hyperbolic_range_eV": 0.0, "absorption_of_a_small_sphere_in_water_um2_per_um3": {"400 to 700 nm": 18, "700 to 1350 nm": 4.9}, "mean_interband_ε2_from_800_to_2500_nm": 35}, "structure": {"cell": {"a": 4.265, "b": 13.985, "c": 5.374}, "sites": [["Pd", "4a", 0, 0.1325, 0], ["Au", "4a", 0, 0.3279, 0.1648], ["Au", "4a", 0, 0.4641, 0.7464], ["Al", "4a", 0, 0.0579, 0.5352], ["Al", "4a", 0, 0.2798, 0.6766]], "relaxed_in": "r²SCAN", "starting_structure": "a calculated one from the Alexandria database"}, "ground_state": {"method": "r²SCAN", "program": "dft", "energy_above_hull_meV_per_atom": 51, "magnetic_order": "none"}, "notes_on_the_results": {"notes": ["The free electrons' plasma energy is 5.84 eV (6.5 along a, 4.5 along b and 6.3 along c). The plasmon is given for light polarised along a, where the crystal conducts best. That polarisation's ε₁ first rises through zero at 8.70 eV, but with an ε₂ of 3.1 that is too damped to count as a plasmon. With such a loss a zero counts only if its width is under a fifth of its energy, and this one's width is 3.74 eV. The lowest zero that is sharp, or has little loss, is the plasmon at 15.37 eV.", "Up to 8 eV, the mean ε₂ of the transitions between bands has a local peak of 94 at 0.4 eV. For light polarised along a, the ε₂ of the transitions between bands is already over 1 at 0.3 eV, the lowest energy that is looked at, so no onset is given. A clear window, in which it stays under 1 just above the plasmon, is looked for only where the plasmon lies under 5 eV.", "At 633 nm, depending on the polarisation, it reflects 56% along a, 58% along b and 59% along c, a contrast of 3 points.", "The absorption of a small sphere of it in water has no strong, clear peak between 0.5 and 5 eV, but rises to 89 μm² per μm³ by 5 eV. The sphere's plasmon needs ε₁ near −3.5 and a small ε₂.", "From 6.91 eV to 7.34 eV, ε₁ is negative for one polarisation and positive for another, and that is the widest of several such stretches. But to count as hyperbolic it has to be larger in size than ε₂ in both, and no such range is 0.05 eV wide. Within that stretch it comes nearest at 7.08 eV, where ε is −0.65 + 4.1i along a, 0.15 + 4.5i along b and −0.07 + 4.1i along c."]}, "run_times": {"this_property": ["r²SCAN single point with independent-particle optics (10 atoms, 420 k-points, 210-point k-mesh for the optics, 123 bands, k·p interpolation between the k-points): 2.2 min on 4 vCPUs (AMD EPYC)."]}}